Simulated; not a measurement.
{"defect": "interstitial O", "place": "0.9 Å into the Si from interface 2, the lower (001) face of Si under HfO₂", "stack": "HfO₂ on Si(001)", "series": ["interstitial O in a stack of HfO₂ on Si(001), by its depth at interface 2, the lower (001) face of Si under HfO₂"], "model": "The clean cell has 237 atoms and is 10.9 × 10.9 Å in the plane. It repeats 17 Å of Si and 14 Å of amorphous HfO₂, with no vacuum. The cell is a periodic stack of 17 Å of Si(001), at its own r²SCAN lattice in the plane, and 14 Å of amorphous HfO₂, of about 10.0 g/cm³. The channel's two faces have 24 Si–O and 4 Si–H bonds, and 2 Si–Si between their own atoms. The film has just enough oxygen to close every shell. The learned potentials NEP89 and PET-MAD melted the film and cooled it over about 160 ps, with restraints that kept the faces' chosen bonds, the layers and a small dipole, and kept it from crystallising. It was chosen from several such quenches for a clean gap and a weak field in the channel, in r²SCAN. r²SCAN made and undid 24 defects in it, to let it settle, and relaxed its atoms and its period. A real interface has many local structures, and this is only one model.", "method": "Plane-wave PAW DFT in our DFT code, with waves that fade out about a cutoff of 510 eV and end at 561, the one k-point (¼, ¼, ¼) and 0.01 eV of Gaussian smearing. The meta-GGA r²SCAN and the screened hybrid HSE06 each relaxed all the atoms, at a fixed lattice. The learned potential PET-MAD, which knows no charge, relaxed 72 starts near this site and proposed 22 forms. Rough neutral single points, and then the relaxed states' orbitals, suggested which charges could be stable with the Fermi level between about -1.6 and 2.7 eV on HSE06's scale below. No charge past ±4 was tried, nor past ±2 in a cell that differs from the clean one only by an O atom or an added H. r²SCAN relaxed the likeliest forms, and some that were built by rule, with the charge +2, +1, 0, −1 or −2. In each charge that it held, it also relaxed any new form among the lowest two that another learned potential found from those forms and 32 or more distortions. That search had two rounds, whose starts and forms are counted together, repeats included. The second had more and other distortions, and handed up to twice as many forms to r²SCAN. HSE06 relaxed the lowest of them and further starts, with the charge +1, 0, −1 or −2. Each charge's lowest state was then solved again, in every functional, with a free spin and a search for lower electronic states. A charge counts only if it stays at the defect. Its periodic images are removed by this study's own solution of Komsa and Pasquarello's model, with a Gaussian charge and a fitted dipole between layers of calculated permittivity, lined up at the far atoms. As a check, HSE06 relaxed each state again in a cell of twice the area, without that search. A layer's band edges are calculated apart, in the same functional on a k-mesh, and lined up by the potential at its inner atoms. They are the bulk material's, and lack a thin layer's confinement, though a monolayer's are those of the lone sheet. A crystal's have r²SCAN's shift from spin–orbit coupling, which nothing else has, and a glass's lie in the tails of its bands. No energy has vibrations or temperature.", "known_errors": "Against 10 measured levels of dangling bonds at Si and SiC under SiO₂, HSE06 was 0.58 eV off on average (28% of the gap). That failed our check, as it did no better between like cases than predicting no change. On Si its +1/0 levels were on average 0.31 eV too low (28%), and its 0/−1 levels 0.13 eV too high (12%). On SiC those of a C adatom over a second-layer C, which may not be the measured centre, were 2.01 eV too high (62%). Against 46 measured levels of main-group defects in bulk crystals, placed in the middle of such stacks' channels, HSE06 gave a value for 43, and was 0.13 eV off on average (7% of the gap). That missed our marks, but beat predicting no change between like cases. Against 24 measured levels of transition metals placed likewise, HSE06 was 0.18 eV off on average (13% of the gap). That passed our check. Against 9 measured levels in insulators, which are less surely assigned, HSE06 gave a value for 7, and was 0.54 eV off on average (8% of the insulator's calculated gap), mostly too low. That missed our marks, but beat predicting no change between like cases. Against 36 measured valence offsets at insulators, HSE06 was 0.73 eV off on average (36% of their size), mostly too low. That missed our marks, but beat predicting no change between like cases. HSE06's isotropic hyperfine couplings were a median of 22% from 9 measured ones. That missed our marks, but beat predicting no change between like cases. This stack's HSE06 barrier for holes from Si into amorphous HfO₂, as a mean over its interfaces, is 0.20 eV (8%) under the median of 6 laboratories' measurements, which span 0.6 eV. This stack's HSE06 barrier for electrons from the valence edge of Si into amorphous HfO₂, as a mean over its interfaces, is 0.07 eV (2%) under one laboratory's measurement. A 4×4 k-mesh moved r²SCAN's formation energies of seven defects by up to 0.03 eV (about 1%) in a stack on Si that is 12 Å wide, and a Si vacancy's by 0.18 eV (about 5%) in one of 11 Å. The search for forms had one round unless the method says two, and it can miss a lower one, above all in a glass. After one round, a harder search put some charge over 0.1 eV lower in r²SCAN in 18 of 70 random defects, by 0.55 eV on average (19% of those formation energies) and up to 1.3. After two, a third round did so in 8 of 50 others, by 0.47 eV on average (23% of those formation energies) and up to 1.0. A state with fewer than two unpaired electrons had our DFT code's light search for lower electronic states, and its standard one lowered none of 180 such states. In 139 defects, VASP's r²SCAN levels on the same structures differed by 0.02 eV on average (0.8% of the first layer's HSE06 gap).", "notes": ["In HSE06's charge −1 the defect's rebonding has left Si19 short of a bond, about 5 Å away and 3.1 Å into the Si from interface 2, the lower (001) face of Si under HfO₂. In HSE06's charge −1 the defect's rebonding has left Si21 short of a bond, about 4 Å away and 3.1 Å into the Si from interface 2, the lower (001) face of Si under HfO₂. A carrier on such an atom counts as staying at the defect, but the place given and the model of the images don't follow it there. ", "In HSE06's charge −2 one of the stack's own H atoms has left its bond (Si6–H124), which makes another defect. Its energy and levels include that reaction.", "In HSE06's charge −2 the added atom has pushed one of the stack's own over 2 Å away. The place given is the added atom's, and the trap may lie several Å from it.", "At a level outside the gap of Si, one of the two charges would in time give its carrier to those bands. It stays at the defect here, since this thin cell's gap is wider or its own atoms hold it."], "conventions": "Edges, levels and orbitals count from each functional's own valence edge of Si, where that layer comes nearest to the defect. A formation energy has the Fermi level there, and exchanges atoms with O₂ molecules. Atoms keep their numbers in the clean stack. The near atoms' places count from the defect's centre, with z across the layers. Each is at its periodic image nearest that, so a bond may cross the cell's edge. An IAO charge is an atom's charge in our DFT code's intrinsic atomic orbitals. A distortion includes any shift of whole layers against each other, which so small a cell can exaggerate.", "band_edges_eV": {"HSE06": {"Si": {"valence": 0.0, "conduction": 1.13}, "amorphous HfO₂": {"valence": -2.86, "conduction": 2.69}}, "HISS": {"Si": {"valence": 0.0, "conduction": 1.41}, "amorphous HfO₂": {"valence": -3.22, "conduction": 3.14}}, "TASK": {"Si": {"valence": 0.0, "conduction": 1.0}, "amorphous HfO₂": {"valence": -2.6, "conduction": 2.72}}, "r²SCAN": {"Si": {"valence": 0.0, "conduction": 0.76}, "amorphous HfO₂": {"valence": -2.33, "conduction": 2.11}}, "G₀W₀ from HSE06, in the bulk crystal, on HSE06's scale, with no like correction to the defect's levels": {"known_error": "G₀W₀'s edges aren't shown to be better than the hybrids'. It has no vertex terms or vibrations, its gap of Si is 1.41 eV, or 26% over the 1.12 measured at room temperature, and a start from r²SCAN made seven crystals' gaps 6 to 15% narrower.", "Si": {"valence": -0.55, "conduction": 0.86}}}, "lowest held charges as the Fermi level rises through the gap of Si": {"HSE06": ["0"], "HISS": ["0"], "TASK": ["0"], "r²SCAN": ["0"]}, "charge_transition_levels": [{"charges": "0/−1", "against Si": {"over the conduction edge": ["HSE06", "HISS", "TASK", "r²SCAN"]}, "in_HSE06": {"both_charges_can_be_the_lowest": false, "mass_weighted_distortion_angstrom_root_u": 10.9, "note": "The two charges differ in their bonds, so the distortion and any relaxation energy include that rebonding, which may have a barrier.", "from the edges of Si, eV": {"under_conduction": -2.39}, "from the edges of amorphous HfO₂, eV": {"over_valence": 6.38, "under_conduction": -0.82}, "eV in a cell of twice the area": 3.72}}, {"charges": "0/−2", "against Si": {"over the conduction edge": ["HSE06", "HISS", "TASK", "r²SCAN"]}, "in_HSE06": {"both_charges_can_be_the_lowest": true, "mass_weighted_distortion_angstrom_root_u": 7.4, "that without the shift of the whole Si against the rest": 5.8, "note": "The two charges differ in their bonds, so the distortion and any relaxation energy include that rebonding, which may have a barrier.", "from the edges of Si, eV": {"under_conduction": -0.41}, "from the edges of amorphous HfO₂, eV": {"over_valence": 4.39, "under_conduction": 1.16}, "eV in a cell of twice the area": 1.57}}, {"charges": "−1/−2", "eV": {"HSE06": -0.45, "HISS": -0.38, "TASK": -0.65, "r²SCAN": -0.56}, "against Si": {"under the valence edge": ["HSE06", "HISS", "TASK", "r²SCAN"]}, "in_HSE06": {"both_charges_can_be_the_lowest": false, "mass_weighted_distortion_angstrom_root_u": 12.7, "that without the shift of the whole Si against the rest": 11.2, "note": "The two charges differ in their bonds, so the distortion and any relaxation energy include that rebonding, which may have a barrier.", "from the edges of Si, eV": {"over_valence": -0.45, "under_conduction": 1.57}, "from the edges of amorphous HfO₂, eV": {"over_valence": 2.41, "under_conduction": 3.14}, "eV in a cell of twice the area": -0.57}}], "charge_states": [{"charge": "0", "formation_energy_eV": {"HSE06": -3.48, "HISS": -3.84, "r²SCAN": -3.59}, "in_HSE06": {"net_spin_moment_mu_B": 0, "atoms": [{"atom": "O238", "bonds_angstrom": {"Si1": 1.614, "Si16": 1.634}, "bond_angles_degrees": [135.8], "iao_charge": -0.92}, {"atom": "Si1", "bonds_angstrom": {"O119": 1.586, "O238": 1.614, "O117": 1.628, "Si9": 2.339}, "bond_angles_degrees": [101.6, 104.2, 107.2, 110.4, 111.5, 121.7], "iao_charge": 1.45, "iao_charge_in_the_clean_stack": 1.07}, {"atom": "Si16", "bonds_angstrom": {"O238": 1.634, "Si22": 2.338, "Si8": 2.366, "Si19": 2.4}, "bond_angles_degrees": [99.1, 105.6, 107.7, 107.9, 113.5, 120.8], "iao_charge": 0.49, "iao_charge_in_the_clean_stack": -0.18}], "new_bonds_angstrom": {"Si16–O238": 1.63}, "broken_bonds_angstrom": {"Si1–Si16": 3.01}, "largest_move_of_a_host_atom_angstrom": {"within 5 Å": 0.49, "beyond": 0.2}, "included_correction_for_periodic_images_eV": 0.0, "near_atoms_angstrom": {"O238": [0.0, 0.0, 0.0], "Si1": [1.46, 0.18, -0.66], "Si16": [-0.74, -1.13, 0.92], "O119": [1.24, 0.5, -2.2], "O117": [2.26, -1.24, -0.67], "Si22": [-1.96, 0.28, 2.33], "Si9": [2.45, 1.72, 0.79], "Si8": [-2.27, -2.22, -0.51], "Si19": [0.78, -2.39, 2.28], "O116": [-3.41, -1.03, -0.98], "Si17": [0.91, 2.92, 2.21], "Si13": [-3.33, 1.65, 0.95], "O126": [-1.96, -2.66, -2.03], "Si30": [-0.48, 1.63, 3.61], "Si4": [3.4, -2.31, -0.2], "H124": [-2.16, 3.13], "O152": [-2.4, 0.39, -3.38]}}, "change of HSE06's formation energy in a cell of twice the area, eV": -0.12, "higher_forms_without_the_electronic_search": {"r²SCAN": [{"eV_higher": 0.4, "net_spin_moment_mu_B": 0, "new_bonds_angstrom": {"Si16–O238": 1.65, "Si22–O238": 1.63}, "broken_bonds_angstrom": {"Si16–Si22": 3.15, "O123–Hf211": 2.99}}, {"eV_higher": 0.49, "net_spin_moment_mu_B": 0, "new_bonds_angstrom": {"Si13–O238": 1.63, "Si22–O238": 1.62}, "broken_bonds_angstrom": {"Si13–Si22": 3.18}}, {"eV_higher": 0.7, "net_spin_moment_mu_B": 0, "new_bonds_angstrom": {"Si1–Si4": 2.37, "Si1–O238": 1.62, "Si9–O238": 1.64, "Si16–O117": 1.65}, "broken_bonds_angstrom": {"Si1–Si9": 3.08, "Si1–Si16": 2.96, "Si4–O117": 3.3}}, {"eV_higher": 0.96, "net_spin_moment_mu_B": 0, "new_bonds_angstrom": {"Si30–O238": 1.62, "Hf179–O181": 2.57}, "broken_bonds_angstrom": {"Si22–Si30": 3.18}}, {"eV_higher": 2.75, "net_spin_moment_mu_B": 0, "new_bonds_angstrom": {"Si13–O238": 1.72, "Si16–O238": 1.71, "Hf179–O181": 2.56}, "broken_bonds_angstrom": {"Si13–Si21": 2.81, "Si16–Si19": 3.13}}]}}, {"charge": "−1", "formation_energy_eV": {"HSE06": 0.04, "HISS": 0.26, "r²SCAN": -0.5}, "in_HSE06": {"net_spin_moment_mu_B": 1, "atoms": [{"atom": "O238", "bonds_angstrom": {"Si16": 1.7, "Si13": 1.734}, "bond_angles_degrees": [113.4], "iao_charge": -0.95}, {"atom": "Si19", "bonds_angstrom": {"Si32": 2.336, "Si11": 2.344, "Si27": 2.357}, "bond_angles_degrees": [103.9, 105.0, 107.1], "iao_charge": -0.13, "iao_charge_in_the_clean_stack": 0.0}, {"atom": "Si13", "bonds_angstrom": {"O238": 1.734, "Si6": 2.333, "Si5": 2.397, "Si22": 2.434}, "bond_angles_degrees": [82.8, 89.0, 94.3, 109.4, 121.2, 129.2], "iao_charge": 0.34, "iao_charge_in_the_clean_stack": -0.12}, {"atom": "Si21", "bonds_angstrom": {"Si26": 2.347, "Si10": 2.361, "Si29": 2.382}, "bond_angles_degrees": [101.7, 107.2, 108.0], "iao_charge": -0.11, "iao_charge_in_the_clean_stack": 0.01}, {"atom": "Si16", "bonds_angstrom": {"O238": 1.7, "Si1": 2.344, "Si22": 2.379, "Si8": 2.381}, "bond_angles_degrees": [85.2, 94.3, 99.1, 107.9, 121.5, 129.8], "iao_charge": 0.33, "iao_charge_in_the_clean_stack": -0.18}], "new_bonds_angstrom": {"Si13–O238": 1.73, "Si16–O238": 1.7, "Hf179–O181": 2.44}, "broken_bonds_angstrom": {"Si13–Si21": 2.7, "Si16–Si19": 3.15}, "largest_move_of_a_host_atom_angstrom": {"within 5 Å": 0.83, "beyond": 0.36}, "hirshfeld_spins": {"Si19": 0.27, "Si21": 0.14, "Si22": 0.07, "Si13": 0.06}, "hyperfine_couplings_MHz": [{"atom": "Si19", "isotope": "Si-29", "isotropic": -254.6, "principal_values": [-326.7, -219.1, -218.0]}, {"atom": "Si21", "isotope": "Si-29", "isotropic": -137.6, "principal_values": [-179.7, -117.1, -116.1]}, {"atom": "Si16", "isotope": "Si-29", "isotropic": -88.5, "principal_values": [-96.0, -87.1, -82.4]}, {"atom": "Si13", "isotope": "Si-29", "isotropic": -51.0, "principal_values": [-58.9, -49.8, -44.3]}], "included_correction_for_periodic_images_eV": 0.04, "near_atoms_angstrom": {"Si16": [-0.83, -0.49, 0.32], "Si1": [1.3, -0.04, -0.55], "O238": [-1.54, 0.89, -0.37], "O119": [1.02, 0.32, -2.1], "O117": [2.37, -1.26, -0.69], "Si9": [2.36, 1.66, 0.77], "Si22": [-1.84, 0.26, 2.35], "Si8": [-2.24, -2.16, -0.63], "Si13": [-2.89, 1.5, 0.54], "Si19": [0.81, -2.33, 2.28], "Si17": [0.91, 2.94, 2.19], "O116": [-3.58, -1.18, -1.13], "O126": [-1.98, -2.67, -2.15], "Si30": [-0.43, 1.63, 3.63], "Si4": [3.47, -2.34, -0.17], "O152": [-2.47, 0.35, -3.4], "Si6": [-2.4, -0.26], "Si27": [2.26, -1.03, 3.6], "H124": [-2.13, 3.46, -1.76], "Si5": [-4.5, 0.11, -0.56], "Si11": [2.21, -3.8, 1.1], "Si32": [-0.38, -3.73, 3.72], "Si21": [-4.45, 2.91, 2.23], "Si26": [5.04, 1.69, 3.67], "Si29": [-3.16, 4.37, 3.6], "Si10": [5.1, 4.43, 1.03]}}, "change of HSE06's formation energy in a cell of twice the area, eV": 0.09}, {"charge": "−2", "formation_energy_eV": {"HSE06": -0.41, "HISS": -0.12, "r²SCAN": -1.05}, "in_HSE06": {"net_spin_moment_mu_B": 0, "atoms": [{"atom": "O238", "bonds_angstrom": {"Si1": 1.615, "Si16": 1.632}, "bond_angles_degrees": [137.4], "iao_charge": -0.92}, {"atom": "Si1", "bonds_angstrom": {"O119": 1.59, "O238": 1.615, "O117": 1.625, "Si9": 2.34}, "bond_angles_degrees": [102.5, 104.1, 106.8, 110.2, 111.5, 121.5], "iao_charge": 1.45, "iao_charge_in_the_clean_stack": 1.07}, {"atom": "Si16", "bonds_angstrom": {"O238": 1.632, "Si22": 2.347, "Si8": 2.381, "Si19": 2.419}, "bond_angles_degrees": [100.2, 106.7, 108.2, 108.5, 111.9, 119.6], "iao_charge": 0.49, "iao_charge_in_the_clean_stack": -0.18}, {"atom": "Si6", "bonds_angstrom": {"Si13": 2.354, "Si14": 2.394, "Si7": 2.401}, "bond_angles_degrees": [97.4, 102.3, 103.6], "iao_charge": -0.35, "iao_charge_in_the_clean_stack": 0.05}, {"atom": "H124", "bonds_angstrom": {"Si5": 1.677, "Hf169": 1.946}, "bond_angles_degrees": [118.3], "iao_charge": -0.23, "iao_charge_in_the_clean_stack": -0.13}], "new_bonds_angstrom": {"Si5–H124": 1.68, "Si16–O238": 1.63, "H124–Hf169": 1.95, "Hf179–O181": 2.41}, "broken_bonds_angstrom": {"Si1–Si16": 3.03, "Si6–H124": 2.58}, "largest_move_of_a_host_atom_angstrom": {"within 5 Å": 2.28, "beyond": 0.4}, "included_correction_for_periodic_images_eV": 0.13, "near_atoms_angstrom": {"O238": [-0.02, 0.02, -0.03], "Si16": [-0.79, -1.08, 0.9], "Si1": [1.46, 0.21, -0.66], "O119": [0.53, -2.2], "O117": [2.26, -1.2, -0.64], "Si22": [-2.01, 0.36, 2.3], "Si9": [2.43, 1.76, 0.8], "Si8": [-2.32, -2.22, -0.53], "Si19": [0.74, -2.35, 2.27], "H124": [-3.14, 1.17], "Si17": [0.85, 2.99, 2.15], "O116": [-3.5, -1.11, -1.07], "O126": [-1.96, -2.69, -2.04], "Si13": [-3.35, 1.8, 0.96], "Si30": [-0.51, 1.67, 3.58], "Si4": [3.43, -2.25, -0.16], "O152": [-2.35, 0.27, -3.45], "Si6": [-2.4, 3.44, -0.44], "Si5": [-4.35, 0.3, -0.65], "Si14": [-0.63, 4.36, 0.89], "Hf169": [-3.54, 1.96, -3.16], "Si7": [-3.94, 5.27, -0.2]}}, "change of HSE06's formation energy in a cell of twice the area, eV": -0.04, "higher_forms_without_the_electronic_search": {"r²SCAN": [{"eV_higher": 1.31, "net_spin_moment_mu_B": 0, "new_bonds_angstrom": {"Si13–O238": 1.77, "Si16–O238": 1.72, "Hf179–O181": 2.4}, "broken_bonds_angstrom": {"Si16–Si19": 3.04}}]}}], "to_add_to_HSE06's_formation_energies_eV": {"with O from amorphous HfO₂ that is in equilibrium with the element Hf": 5.2}, "charges_tried_and_not_held": {"HSE06": {"+1": "a hole lay in the stack's own filled states, wholly or in part"}, "r²SCAN": {"+2": "a hole lay in the stack's own filled states, wholly or in part", "+1": "a hole lay in the stack's own filled states, wholly or in part"}}, "agreement_of_the_functionals": {"formation_energies_of_one_sign": "2 of 3"}, "run_times": ["r²SCAN relaxation in our DFT code, 26 runs (237 to 238 atoms): 120 to 1,550 s each on 16 vCPUs (AMD EPYC, Intel Xeon, Intel Xeon Platinum 8488C).", "search of the defect's forms with the learned potential PET-MAD, 2 runs (238 atoms): 405 to 506 s each on 16 vCPUs (AMD EPYC).", "r²SCAN single point with a search for lower states in our DFT code, 4 runs (237 to 238 atoms): 243 to 654 s each on 16 vCPUs (AMD EPYC, Intel Xeon).", "r²SCAN rough single points on the proposed forms in our DFT code, 4 runs (238 atoms): 173 to 262 s each on 16 vCPUs (AMD EPYC, AMD EPYC 9755, Intel Xeon).", "relaxations with a learned potential, and not DFT, 6 runs (238 atoms): 7 to 16 s each on one shared H100.", "HSE06 relaxation in our DFT code, 3 runs (237 to 238 atoms): 712 to 1,125 s each on 16 vCPUs (AMD EPYC, AMD EPYC 9755, Intel Xeon 6975P-C).", "HSE06 single point with a search for lower states in our DFT code, 4 runs (237 to 238 atoms): 1,194 to 2,662 s each on 32 vCPUs (AMD EPYC, Intel Xeon).", "HSE06 relaxation in our DFT code, 2 runs (238 atoms): 1,076 to 1,120 s each on 32 vCPUs (AMD EPYC).", "HISS single point with a search for lower states in our DFT code, 4 runs (237 to 238 atoms): 1,365 to 3,348 s each on 32 vCPUs (AMD EPYC, Intel Xeon).", "TASK single point with a search for lower states in our DFT code, 4 runs (237 to 238 atoms): 240 to 1,686 s each on 16 vCPUs (AMD EPYC, Intel Xeon).", "HSE06 relaxation in our DFT code (474 atoms): 61 s on one H200.", "HSE06 relaxation in our DFT code, 3 runs (475 atoms): 63 to 140 s each on one H100."]}